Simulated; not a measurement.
{"formula": "Sr2TiMoO6", "space_group": "C2/m", "property": "surface energy and band edges", "of": {"face": "(0 0 1)", "terminations": ["Sr2O2, with O at 1.73 Å beneath it as cut", "O, with TiMoO2 at 0.27 Å beneath it as cut"]}, "method": {"name": "r²SCAN+U (U = 1.4 eV on Ti and 2.7 eV on Mo) on a slab, with HSE06 for the band edges that are marked so", "program": "dft"}, "notes": ["The cut breaks 25.7 Sr–O (2.63 to 3.00 Å), 3.2 Mo–O (2.07 Å) and 3.2 Ti–O (1.95 Å) bonds per nm², for the two new faces together.", "The slab's two sides differ, so its energy and stress are their means, and any pair of numbers is in the order of the terminations.", "The slab is bare and stoichiometric. A learned potential (PET-OMat) chose its cut and starting positions, from which r²SCAN+U relaxed it, with its middle held.", "The remaining notes are on the crystal's structure and ground state.", "The crystal's structure is within 0.1 Å of space group I4/m.", "The gap in r²SCAN+U may be too narrow, but a U on Mo or W can also open a gap in a crystal that is really a metal.", "r²SCAN+U can choose the wrong magnetic order, or give one to a crystal that really has none.", "With a U, an order of the d orbitals can distort a crystal far more than it really does."], "caution": "Some of these results are doubtful; see the notes after them.", "values": {"mean_surface_energy_J_per_m2": null, "ionisation_energy_eV": null, "electron_affinity_eV": null}, "structure": {"cell": {"a": 7.855, "b": 7.92, "c": 5.582, "beta": 134.39}, "sites": [["Sr", "4g", 0, 0.2508, 0], ["Ti", "2c", 0, 0, 0.5], ["Mo", "2d", 0, 0.5, 0.5], ["O", "4h", 0, 0.2482, 0.5], ["O", "4i", 0.2149, 0, 0.4334], ["O", "4i", 0.2739, 0, 0.9834]], "relaxed_in": "r²SCAN+U (U = 1.4 eV on Ti and 2.7 eV on Mo)", "starting_structure": "a calculated one from the Materials Project", "slab": {"atoms": 60, "thickness_A": 23.9, "surface_cell": {"a": 5.58, "b": 5.58, "gamma": 89.5}}}, "ground_state": {"method": "r²SCAN+U", "program": "dft", "energy_above_hull_meV_per_atom": 8, "magnetic_order": "antiferromagnetic"}, "notes_on_the_results": {"notes": ["The slab, or the cell that it's set against, may not have kept the crystal's state of spins and orbitals, since the slab has under a quarter of that cell's gap. So its figures are unreliable, and none is given as a value.", "In the slab's middle, the orbitals that have a U started from the crystal's own filling. Near its faces they went on from a thinner slab's, which had started from that too. The free atoms were slightly shaken. Some or all of the outer Mo ions ended in another filling than the crystal's. The outer ions' other fillings weren't searched, and one may lie lower.", "The remaining notes are on the crystal's structure and ground state.", "The crystal's relaxation began in space group I4/m with 10 atoms in the primitive cell, and didn't keep that symmetry."], "on_the_method": {"known_error": "None applies, since it gives no value."}}, "run_times": {"this_property": ["The learned potential PET-OMat, first guess at the structure, which DFT may not use (20 atoms): 9 s on 4 vCPUs (AMD EPYC).", "The learned potential PET-OMat, screening and relaxations of candidate slabs, 4 runs: from 65 s (at most 96 atoms, 1 face) to 13 min (at most 200 atoms, 3 faces) on 16 vCPUs, summing to 19 min.", "r²SCAN+U relaxation in a fixed cell, 10 runs (spin-polarised): from 2.5 min (20 atoms, 144 k-points, 9 steps) to 8.7 min (80 atoms, 6 k-points, cell with vacuum, 8 steps) on 16 vCPUs (AMD EPYC), summing to 52 min.", "r²SCAN+U single point, 16 runs (spin-polarised): from 16 s (20 atoms, 144 k-points) to 26 min (100 atoms, 18 k-points, cell with vacuum) on 16 vCPUs, summing to 63 min.", "r²SCAN+U single point (100 atoms, 60 k-points, spin-polarised, cell with vacuum): 19 min on 32 vCPUs (AMD EPYC).", "r²SCAN+U single point with band energies, 4 runs (spin-polarised): from 12 s (20 atoms, 72 k-points, bands at 1 k-point) to 10 min (100 atoms, 18 k-points, bands at 22 k-points, cell with vacuum) on 16 vCPUs (AMD EPYC), summing to 29 min.", "r²SCAN+U single point with band energies (20 atoms, 30 k-points, bands at 1 k-point, spin-polarised): 16 s on 4 vCPUs (AMD EPYC).", "HSE06 single point with band energies, 2 runs (20 atoms, 30 k-points, bands at 2 k-points, spin-polarised): 62 s to 2.4 min each on 16 vCPUs.", "PBEsol+U single point, 2 runs (20 atoms, 16 k-points, spin-polarised): 10 to 12 s each on 4 vCPUs (AMD EPYC).", "PBEsol+U search for the lowest filling of the orbitals (20 atoms, 16 k-points, spin-polarised, light settings): 46 s on 4 vCPUs (AMD EPYC).", "HSE06 single point (80 atoms, 6 k-points, spin-polarised, cell with vacuum): 2.9 h on 32 vCPUs (Intel Xeon).", "HSE06 single point, 2 runs (spin-polarised, cell with vacuum): 62 min (60 atoms, 6 k-points) and 1.7 h (40 atoms, 16 k-points) on 16 vCPUs (AMD EPYC).", "Together these used 192 vCPU-hours.", "These runs were for 3 cuts of its faces together."]}}